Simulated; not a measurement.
{"formula": "Na3IrCl7", "space_group": "Cm", "property": "magnetic ordering temperature, exchange couplings and magnons", "method": {"name": "r²SCAN+rVV10 fit to collinear orders' energies, with a classical Monte Carlo", "program": "The DFT code and UppASD 6.0.2", "known_error": "On insulators in our tests, it came within a quarter of the measured ordering temperature for 8 of 17, and was mostly too high."}, "notes": ["These values belong to the calculated collinear order, which may well not be the real one, and another order would have others.", "The couplings are from the energies of collinear orders, with the relaxed crystal held. 10 runs were made, in cells of up to 22 atoms. The k-meshes have 36 to 40 points.", "The model leaves out anisotropy, which can hold a collinear order against a small gain.", "The Curie–Weiss temperature is much rougher than an ordering temperature, and can have the wrong sign where couplings compete.", "A coupling's neighbours are the number of such pairs that an atom of its first site has, on average.", "With the same couplings, quantum spins S would have mean-field and Curie–Weiss temperatures (S + 1)/S times as large as these classical ones.", "The values leave out spin–orbit coupling.", "The remaining notes are on the crystal's structure and ground state.", "The ground state's two gaps alone don't show whether spin–orbit coupling has inverted the bands.", "Without a U, the gap in r²SCAN+rVV10 of a compound with moments on an open d shell can be several times too narrow.", "The magnetic orders were compared without spin–orbit coupling, which is strong on Ir, and can change which is lowest.", "r²SCAN+rVV10 can choose the wrong magnetic order, or give one to a crystal that really has none."], "caution": "Some of these results are doubtful; see the notes after them.", "structure": {"cell": {"a": 10.625, "b": 8.454, "c": 6.64, "beta": 95.69}, "sites": [["Na", "2a", 0, 0, 0], ["Na", "4b", 0.1662, 0.273, 0.4752], ["Ir", "2a", 0.6604, 0, 0.975], ["Cl", "2a", 0.0669, 0, 0.3918], ["Cl", "2a", 0.5317, 0, 0.2441], ["Cl", "2a", 0.7934, 0, 0.7066], ["Cl", "4b", 0.0326, 0.3068, 0.8083], ["Cl", "4b", 0.2872, 0.3052, 0.1307]], "relaxed_in": "r²SCAN+rVV10", "starting_structure": "a calculated one from the Alexandria database"}, "values": {"curie_temperature_K": null, "mean_field_temperature_K": null, "curie_weiss_temperature_K": -0.62, "model_keeps_the_order": false, "magnon_bandwidth_meV": null, "mean_spins_with_what_they_induce_μB": {"Ir": 1.0}, "chief_couplings": [{"pair": "Ir–Ir", "distance_Å": 6.64, "neighbours": 2, "J_meV": 0.03}, {"pair": "Ir–Ir", "distance_Å": 6.79, "neighbours": 4, "J_meV": -0.06}, {"pair": "Ir–Ir", "distance_Å": 9.12, "neighbours": 4, "J_meV": 0.01}]}, "ground_state": {"method": "r²SCAN+rVV10", "program": "dft", "energy_above_hull_meV_per_atom": 82, "magnetic_order": "ferromagnetic", "kind_of_order_is_decided_in_this_method": false}, "notes_on_the_results": {"notes": ["They are fitted to E = −Σ J e·e over pairs of unit vectors, so a positive J favours parallel spins. There are 4 couplings, out to 9.1 Å, which take in those of longer bonds. Of the couplings, 1 is too small to tell from none, and taken as none. The fit misses the energies by 0.01 meV per spin, where those energies span 0.31 meV per spin. One of the orders lies 0.22 meV per spin below the calculated order.", "All of one atom's couplings add up to: Ir −0.16 meV.", "Cooled in UppASD, the model ends in another collinear order, 0.22 meV per spin below this order. In that state the Ir–Ir pairs at 6.79 Å that are parallel in this order have a mean cosine of −1.00, and the Ir–Ir pairs at 9.12 Å that are parallel in this order have a mean cosine of −1.00.", "In a classical Monte Carlo (UppASD) the cooled state orders at 0.72 K, against 1.1 K in mean field. Since that state isn't the collinear order that was calculated, neither of its temperatures is given as a value.", "The remaining notes are on the crystal's structure and ground state.", "The magnetic order is undecided, since the lowest states are too close to rank with confidence.", "The gap depends on the order: in r²SCAN+rVV10 and on the same k-points, another state, with opposed spins and no net moment, has a gap that is 0.13 eV wider.", "Spin–orbit coupling takes the ground state's largest spin moment from 0.54 to 0.35 μB."]}, "run_times": {"this_property": ["r²SCAN+rVV10 single point, 10 runs (22 atoms, spin-polarised): from 17 s (36 k-points) to 62 s (40 k-points) on 16 vCPUs (Intel Xeon), summing to 5.3 min.", "UppASD, classical Heisenberg Monte Carlo temperature scan with the model's ground state (1 spin and 5 couplings per cell, supercells of some thousands of spins): 27 s on 16 vCPUs (AMD EPYC).", "Together these used 93 vCPU-minutes."]}}